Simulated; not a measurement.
{"formula": "ScCoAl4", "space_group": "Cmcm", "property": "relaxed structure and formation energy", "method": {"name": "r²SCAN", "program": "dft", "known_error": "On alloys and other crystals with few anions or none in our tests, it missed measured formation enthalpies by 0.05 eV per atom and volumes by 1.5% on average. Its competing phases and elements may have used any of our builds. Put on one zero, their energies agreed within 0.13 meV per atom in nine of ten, but about one magnetic run in fifty ended in another state."}, "notes": ["A learned potential took the relaxation's first steps, and DFT finished it. No distortion of lower symmetry was looked for, except any that an order of spins or orbitals brings, so the crystal may be unstable against one.", "The hull is built from a list of measured and predicted phases of these elements, in the same method. Most of those were relaxed by a learned potential and then loosely by DFT, which in a few left the potential's cell as it was.", "In our tests the cohesive energies of 22 transition metals missed by 0.4 eV per atom on average, and a compound carries its elements' errors in proportion.", "The states at the Fermi level are averaged over about 0.1 eV.", "A label such as Al1 counts that element's sites, in the structure's order.", "The formation energy is relative to hcp Sc (ferromagnetic in r²SCAN, unlike the real metal; the moments lower that metal by about 40 meV per Sc atom), ferromagnetic fcc Co (lower in r²SCAN than its usual form) and fcc Al.", "Our list of phases has no other structure of this formula, so none was compared.", "r²SCAN puts the magnetic metals Cr, Fe and Co too low in energy beside many of their compounds, so one that has been made can seem unstable, most of all where that element is among its competing phases. In our tests, the formation energies of CoSb, Co₂P, Zr₂Co, HfCo₂, FeGe, FeSi and Cr₃Si lay about 0.1 to 0.2 eV per atom above measured ones, but those of Pt's alloys with Cr or Fe (CrPt₃, FePt, FePt₃ and Fe₃Pt) lay about as far below."], "structure": {"cell": {"a": 3.957, "b": 15.045, "c": 6.424}, "sites": [["Sc", "4c", 0, 0.3763, 0.25], ["Co", "4c", 0, 0.726, 0.25], ["Al", "4a", 0, 0, 0], ["Al", "4c", 0, 0.5743, 0.25], ["Al", "8f", 0, 0.1878, 0.0508]], "relaxed_in": "r²SCAN", "before_relaxation": {"source": "a calculated one from the Alexandria database", "space_group": "Cmcm", "cell": {"a": 3.987, "b": 15.051, "c": 6.491}, "sites": [["Sc", "4c", 0, 0.3761, 0.25], ["Co", "4c", 0, 0.726, 0.25], ["Al", "4a", 0, 0, 0], ["Al", "4c", 0, 0.5727, 0.25], ["Al", "8f", 0, 0.187, 0.0503]]}}, "values": {"formation_energy_eV_per_atom": -0.437, "energy_above_hull_meV_per_atom": 89, "cohesive_energy_eV_per_atom": 4.29, "band_gap_eV": 0.0, "states_at_fermi_level_per_eV_per_atom": 0.36, "unenhanced_sommerfeld_coefficient_mJ_per_K2_per_mol_of_atoms": 0.84, "density_g_per_cm3": 3.68, "volume_Å3_per_atom": 15.94, "magnetic_order": "none", "dimensions_of_bonding": 3, "is_polar": false, "nearest_neighbours_Å": {"Co–Al": 2.28, "Al–Al": 2.56, "Sc–Al": 2.93}, "neighbours": {"Sc": "13 Al at 2.93 to 3.30 Å and 2 Co at 3.01 Å", "Co": "7 Al (1 at 2.28, 2 at 2.33 and 4 at 2.43 Å) and 2 Sc at 3.01 Å", "Al1": "8 Al (4 at 2.78, 2 at 2.84 and 2 at 3.21 Å) and 4 Sc at 3.16 Å [distorted cuboctahedron]", "Al2": "1 Co at 2.28 Å, 8 Al (4 at 2.78 and 4 at 2.91 Å) and 3 Sc (1 at 2.98 and 2 at 3.30 Å) [distorted cuboctahedron]", "Al3": "3 Co (1 at 2.33 and 2 at 2.43 Å), 6 Al at 2.56 to 2.91 Å and 3 Sc (2 at 2.93 and 1 at 3.11 Å)"}, "shortest_distances_of_other_pairs_Å": {"Co–Co": 3.84, "Sc–Sc": 3.96}, "lowest_mixture_of_other_formulas": [{"formula": "Sc2Co3Al9", "space_group": "Cmcm", "share_of_atoms": 0.778, "formation_energy_eV_per_atom": -0.539, "structure_is_from": "the Materials Project"}, {"formula": "ScAl3", "space_group": "Pm-3m", "share_of_atoms": 0.222, "formation_energy_eV_per_atom": -0.481, "structure_is_from": "the Materials Project"}], "energy_above_that_mixture_meV_per_atom": 89}, "notes_on_the_results": {"notes": ["No lower state came from starting with parallel or opposed spins."]}, "run_times": {"relaxation_and_ground_state": ["The learned potential PET-OMat, first guess at the structure, which DFT may not use (12 atoms): 8 s on 4 vCPUs (Intel Xeon).", "r²SCAN single point, 8 runs (12 atoms): from 6 s (162 k-points, light settings) to 21 s (162 k-points, spin-polarised, light settings) on 4 vCPUs (AMD EPYC), summing to 83 s.", "r²SCAN single point, 5 runs: from 9 s (24 atoms, 100 k-points, spin-polarised, light settings) to 35 s (24 atoms, 96 k-points, spin-polarised, light settings) on 16 vCPUs, summing to 1.7 min.", "r²SCAN relaxation (12 atoms, 240 k-points, 6 steps): 11 s on 16 vCPUs (Intel Xeon).", "r²SCAN single point with band energies (12 atoms, 240 k-points, bands at 217 k-points): 7 s on 16 vCPUs (AMD EPYC).", "Together these used 38 vCPU-minutes."]}}